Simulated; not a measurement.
{"formula": "Ag8SF6", "space_group": "R-3", "property": "large polarons", "method": {"name": "r²SCAN, by Fröhlich's model and Feynman's solution of it, from the band masses, the Born charges and the vibrations at Γ", "program": "dft", "known_error": "In our tests on six simple semiconductors and halides, the electrons' coupling lay within 20% of the value that follows from measurements in five (listed by Devreese, arXiv:cond-mat/0004497) and was half of it in CuCl (whose measured phonon we took from memory), and holes, edges of d or f bands and compounds of Pb, Bi or Po weren't tested."}, "notes": ["Masses are in electron masses, at the polar phonons' energy from each band edge, and α is the Fröhlich coupling. The model leaves out short-range forces, which can trap a carrier whatever its α.", "Here k is in the reciprocal vectors of the cell that is given.", "The remaining notes are on the crystal's structure and ground state.", "r²SCAN puts Cu's and Ag's filled d levels too high, so such a compound's gap is typically 1 to 2 eV too narrow, and can close."], "caution": "Some of these results are doubtful; see the notes after them.", "values": {"electron_frohlich_coupling": null, "electron_polaron_binding_meV": null, "electron_polaron_mass_m_e": null, "hole_frohlich_coupling": null, "hole_polaron_binding_meV": null, "hole_polaron_mass_m_e": null, "mean_longitudinal_polar_phonon_meV": null}, "structure": {"cell": {"a": 9.151, "c": 9.879}, "sites": [["Ag", "6c", 0, 0, 0.3502], ["Ag", "18f", 0.0204, 0.2249, 0.1441], ["S", "3a", 0, 0, 0], ["F", "18f", 0.0227, 0.2583, 0.6162]], "relaxed_in": "r²SCAN", "starting_structure": "a calculated one from the Alexandria database"}, "ground_state": {"method": "r²SCAN", "program": "dft", "energy_above_hull_meV_per_atom": 11, "magnetic_order": "none"}, "notes_on_the_results": {"notes": ["A polar vibration is so soft that the coupling depends on small errors in the forces. The lowest polar one lies at 27 cm⁻¹, and its kinetic energy is 87% Ag and 12% F. Adding (2.5 meV)² to the square of each vibration's energy changes the coupling by more than our limit of 8%.", "ε∞ is 5.96 and ε₀ is 12.1, and 1/ε∞ − 1/ε₀, as a mean over directions, is 0.0847. The longitudinal polar modes that screen most lie between 8 and 46 meV. One mean stands for them only roughly. Of all this, only ε∞ counts as a value.", "Electrons, at Γ: the conductivity mass is 0.36, and α uses ⟨√m⟩² = 0.36. Summed over the polar modes, α is 1.41, and with a mean phonon of 20 meV the length √(ħ/2mω) is 22.6 Å. The polaron is bound by 29.3 meV, and its mass is 0.47. None of these numbers for the electrons counts as a value, since they rest on that soft vibration.", "Holes, at the zone-boundary point k = (0.5, 0, 0.5): the conductivity mass is 1.3, and α uses ⟨√m⟩² = 1.3. Summed over the polar modes, α is 2.65, and with a mean phonon of 20 meV the length √(ħ/2mω) is 12.0 Å. The polaron is bound by 56.2 meV, and its mass is 2.2. Another valley at the zone-boundary point k = (0.5, 0.5, 0), 0.08 eV further from the gap, is left out. None of these numbers for the holes counts as a value, since they rest on that soft vibration.", "With so narrow a calculated gap, ε∞ and a light band's mass can be far off, and the polarons' values with them."]}, "run_times": {"this_property": ["r²SCAN DFPT Γ-point phonons, permittivity and Born charges with their ground state (15 atoms, 160 k-points, further k-points of its own for the field's response): 5.8 min on 16 vCPUs (Intel Xeon).", "r²SCAN single point with band energies, 2 runs (15 atoms, 5×5×5 k-mesh): 17 s (bands at 77 k-points) and 23 s (bands at 189 k-points) on 16 vCPUs (Intel Xeon).", "r²SCAN single point with band energies, 3 runs (15 atoms, 5×5×5 k-mesh, bands at 7 k-points): 15 to 28 s each on 4 vCPUs (Intel Xeon), summing to 59 s.", "Together these used 1.8 vCPU-hours."]}}